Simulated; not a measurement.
{"formula": "Ti2NbZn6", "space_group": "P6/mmm", "property": "magnetic ground state among collinear orders", "method": {"name": "r²SCAN", "program": "dft", "known_error": "On metals with no moment on V to Ni or in an f shell in our tests, it told rightly whether a magnet has a net moment or is an antiferromagnet in 4 of 7, gave moments to 7 of 18 that have no magnetic order, and made weak magnets' moments several times too large. Its competing phases and elements may have used any of our builds. Put on one zero, their energies agreed within 0.13 meV per atom in nine of ten, but about one magnetic run in fifty ended in another state."}, "notes": ["The moments are spins alone, and a site's is that within a sphere whose radius is about 0.4 of its atom's shortest bond."], "caution": "Some of these results are doubtful; see the notes after them.", "structure": {"cell": {"a": 7.307, "c": 2.93}, "sites": [["Ti", "2c", "1/3", "2/3", 0], ["Nb", "1a", 0, 0, 0], ["Zn", "6k", 0.3341, 0, 0.5]], "relaxed_in": "r²SCAN", "starting_structure": "a calculated one from the Alexandria database"}, "values": {"magnetic_order": "antiferromagnetic", "kind_of_order_is_decided_in_this_method": false, "net_moment_μB_per_formula_unit": 0.0, "site_moments_μB": {"Ti": [0.48, -0.48], "Nb": [0.05, -0.05]}, "list_of_orders": [{"order": "parallel spins", "energy_meV_per_magnetic_atom": 0}, {"order": "the ground state's order (spins opposed in 2/3 of the Ti–Ti pairs at 4.22 Å)", "energy_meV_per_magnetic_atom": 0.7}, {"order": "spins opposed in all of the Ti–Ti pairs at 4.22 Å", "energy_meV_per_magnetic_atom": 3.3}, {"order": "spins opposed in 1/3 of the Ti–Ti pairs at 4.22 Å", "energy_meV_per_magnetic_atom": 7.7}]}, "ground_state": {"method": "r²SCAN", "program": "dft", "energy_above_hull_meV_per_atom": 86}, "notes_on_the_results": {"notes": ["By their coarse meshes of k-points, the list's energies can be several meV off.", "The magnetic order is undecided, since the lowest states are too close to rank with confidence. One of them has a net moment of 1.1 μB per formula unit, and the values are for another. Spins are parallel out to 2.93 Å, and opposed in 2/3 of the Ti–Ti pairs at 4.22 Å and in 2/3 at 5.14 Å. The spins form alternating (110) layers, 3.7 Å apart. DFT often gives a metal weak moments that the real one lacks, so this one's may not be real.", "This is the lowest state found from 11 collinear starts. The list's distances and energies, per Ti, are from rougher runs with fewer k-points, on the structure relaxed from parallel spins. With the full k-points, and relaxed only where that promised a gain, this state lies 0.6 meV per Ti below parallel spins. Relaxing this order promised next to no gain, so its structure is the one to which the parallel start relaxed. The list leaves out the state without moments, which lies at +19.9."]}}